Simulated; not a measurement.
{"formula": "GaAlVF6", "space_group": "P312", "property": "Bader charges", "method": {"name": "r²SCAN+U (U = 1 eV on V), with Bader's analysis of the density", "program": "our DFT code", "known_error": "In our tests on over 100 crystals, our DFT code's and VASP's mean charges of an element differed by 0.01 e in the median, and by about 0.3 e at most, in perchlorates, where our DFT code's match a calculation with all the electrons."}, "notes": ["A Bader charge is not an oxidation state: in a salt it's usually smaller, and in an alloy it also counts how the atoms share the space.", "Our own script averages the atoms' charges, and gives any maximum of the density on a bond between two like atoms of a non-metal or metalloid to those atoms.", "The remaining notes are on the crystal's structure and ground state.", "In our tests on five chlorides and bromides, the gap in r²SCAN with a U was up to 1.5 eV too narrow. We have tested no fluoride, whose gap may be several eV too narrow.", "r²SCAN+U can choose the wrong magnetic order, or give one to a crystal that really has none."], "caution": "The crystal's structure or ground state is in some doubt; see the notes after the results.", "structure": {"cell": {"a": 5.254, "c": 5.527}, "sites": [["Ga", "1a", 0, 0, 0], ["Al", "1d", "1/3", "2/3", 0.5], ["V", "1f", "2/3", "1/3", 0.5], ["F", "6l", 0.0386, 0.3893, 0.3157]], "relaxed_in": "r²SCAN+U (U = 1 eV on V)", "starting_structure": "a calculated one from the Alexandria database"}, "values": {"mean_charges_e": {"Ga": 0.95, "Al": 2.63, "V": 1.62, "F": -0.87}, "mean_basin_volumes_Å3": {"Ga": 23.8, "Al": 3.0, "V": 11.1, "F": 15.3}}, "ground_state": {"method": "r²SCAN+U", "program": "our DFT code", "energy_above_hull_meV_per_atom": 131, "magnetic_order": "ferromagnetic", "kind_of_order_is_decided_in_this_method": false}, "notes_on_the_results": {"notes": ["The remaining notes are on the crystal's structure and ground state.", "The magnetic order is undecided, since the lowest states are too close to rank with confidence.", "The gap depends on the order: in r²SCAN+U and on the same k-points, another state, with opposed spins and no net moment, has a gap that is 0.08 eV wider."]}, "run_times": {"this_property": ["Our DFT code, r²SCAN+U single point with Bader charges (9 atoms, 384 k-points, spin-polarised): 45 s on 4 vCPUs (AMD EPYC)."]}}